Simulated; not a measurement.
{"formula": "La2Pd4Ge3Si", "space_group": "P-4m2", "property": "relaxed structure and formation energy", "method": {"name": "r²SCAN", "program": "dft", "known_error": "On alloys and other crystals with few anions or none in our tests, it missed measured formation enthalpies by 0.05 eV per atom and volumes by 1.5% on average. Its competing phases and elements may have used any of our builds. Put on one zero, their energies agreed within 0.13 meV per atom in nine of ten, but about one magnetic run in fifty ended in another state."}, "notes": ["A learned potential took the relaxation's first steps, and DFT finished it. No distortion of lower symmetry was looked for, except any that an order of spins or orbitals brings, so the crystal may be unstable against one.", "The hull is built from a list of measured and predicted phases of these elements, in the same method. Most of those were relaxed by a learned potential and then loosely by DFT, which in a few left the potential's cell as it was.", "In our tests the cohesive energies of 22 transition metals missed by 0.4 eV per atom on average, and a compound carries its elements' errors in proportion.", "The states at the Fermi level are averaged over about 0.1 eV.", "A label such as Pd1 counts that element's sites, in the structure's order.", "Our list of phases has no other structure of this formula, so none was compared."], "structure": {"cell": {"a": 4.378, "c": 10.016}, "sites": [["La", "2g", 0, 0.5, 0.2548], ["Pd", "1a", 0, 0, 0], ["Pd", "1b", 0.5, 0.5, 0], ["Pd", "2g", 0, 0.5, 0.6179], ["Ge", "1c", 0.5, 0.5, 0.5], ["Ge", "2g", 0, 0.5, 0.8701], ["Si", "1d", 0, 0, 0.5]], "relaxed_in": "r²SCAN", "before_relaxation": {"source": "a calculated one from the Alexandria database", "space_group": "P-4m2", "cell": {"a": 4.393, "c": 10.093}, "sites": [["La", "2g", 0, 0.5, 0.2553], ["Pd", "1a", 0, 0, 0], ["Pd", "1b", 0.5, 0.5, 0], ["Pd", "2g", 0, 0.5, 0.6196], ["Ge", "1c", 0.5, 0.5, 0.5], ["Ge", "2g", 0, 0.5, 0.8699], ["Si", "1d", 0, 0, 0.5]]}}, "values": {"formation_energy_eV_per_atom": -0.89, "energy_above_hull_meV_per_atom": 15, "cohesive_energy_eV_per_atom": 4.95, "band_gap_eV": 0.0, "states_at_fermi_level_per_eV_per_atom": 0.52, "unenhanced_sommerfeld_coefficient_mJ_per_K2_per_mol_of_atoms": 1.23, "density_g_per_cm3": 8.21, "volume_Å3_per_atom": 19.2, "magnetic_order": "none", "dimensions_of_bonding": 3, "is_polar": false, "nearest_neighbours_Å": {"Pd–Ge": 2.49, "Pd–Si": 2.49, "La–Ge": 3.29}, "neighbours": {"La": "6 Ge (2 at 3.29 and 4 at 3.34 Å), 2 Si at 3.29 Å and 8 Pd (4 at 3.35 and 4 at 3.36 Å) [1 more Ge at 3.85 Å]", "Pd1 and Pd2": "4 Ge at 2.55 Å, 4 Pd at 3.10 Å and 4 La at 3.36 Å", "Pd3": "3 Ge (2 at 2.49 and 1 at 2.53 Å), 2 Si at 2.49 Å and 4 La at 3.35 Å", "Ge1": "4 Pd at 2.49 Å, 4 Si at 3.10 Å and 4 La at 3.29 Å", "Ge2": "5 Pd (1 at 2.53 and 4 at 2.55 Å) and 4 La at 3.34 Å [1 more La at 3.85 Å]", "Si": "4 Pd at 2.49 Å, 4 Ge at 3.10 Å and 4 La at 3.29 Å"}, "lowest_mixture_of_other_formulas": [{"formula": "LaPd2Ge2", "space_group": "I4/mmm", "share_of_atoms": 0.5, "formation_energy_eV_per_atom": -0.886, "structure_is_from": "the Materials Project"}, {"formula": "LaPd2GeSi", "space_group": "I4mm", "share_of_atoms": 0.5, "formation_energy_eV_per_atom": -0.924, "structure_is_by_analogy": true}], "energy_above_that_mixture_meV_per_atom": 15}, "notes_on_the_results": {"notes": ["The formation energy is relative to double hcp La, fcc Pd (ferromagnetic in r²SCAN, unlike the real metal; the moments lower that metal by about 10 meV per Pd atom), diamond Ge and diamond Si.", "No lower state came from starting with parallel or opposed spins."]}, "run_times": {"relaxation_and_ground_state": ["The learned potential PET-MAD, first guess at the structure, which DFT may not use (10 atoms): 12 s on 4 vCPUs (Intel Xeon).", "r²SCAN single point, 9 runs (10 atoms): from 9 s (256 k-points, light settings) to 33 s (486 k-points) on 4 vCPUs (AMD EPYC), summing to 3.2 min.", "r²SCAN single point, 3 runs (20 atoms, spin-polarised, light settings): from 18 s (98 k-points) to 41 s (128 k-points) on 16 vCPUs (AMD EPYC), summing to 80 s.", "r²SCAN relaxation (10 atoms, 196 k-points, 5 steps): 36 s on 4 vCPUs (AMD EPYC).", "r²SCAN single point with band energies (10 atoms, 256 k-points, bands at 126 k-points): 15 s on 16 vCPUs (AMD EPYC).", "Together these used 41 vCPU-minutes."]}}